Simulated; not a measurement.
{"formula": "C6H2ClLi2N9", "space_group": "P1", "property": "effective masses", "method": {"name": "r²SCAN+rVV10 without spin–orbit coupling or phonons, as the bare bands' conductivity masses, averaged over each edge's carriers at 300 K", "program": "The DFT code and BoltzTraP2 26.3.1", "known_error": "We have no test on bands as narrow as its holes', whose masses depend strongly on the functional, and whose real carriers often hop as small polarons, while in our tests the electrons' masses of 12 semiconductors were 8% off HSE06's."}, "notes": ["A carrier's mass is the harmonic mean over directions.", "The distance to the next band is the least at one k-point, among the states within 0.1 eV of the edge.", "Coordinates of k are in the reciprocal axes of the conventional cell.", "The remaining notes are on the crystal's structure and ground state.", "The gap in r²SCAN+rVV10 is typically 20 to 30% too narrow, by our tests."], "structure": {"cell": {"a": 6.6, "b": 8.559, "c": 8.559, "alpha": 60.34, "beta": 86.47, "gamma": 88.46}, "sites": [["Li", "1a", 0, 0, 0], ["Li", "1a", -0.0153, 0.1014, 0.356], ["Li", "1a", 0.4848, 0.8412, 0.25], ["Li", "1a", 0.4982, 0.304, 0.1289], ["C", "1a", 0.4645, 0.4294, 0.5953], ["C", "1a", 0.4634, 0.5969, 0.7672], ["C", "1a", 0.4681, 0.2296, 0.5004], ["C", "1a", 0.4683, 0.8907, 0.6732], ["C", "1a", 0.4761, 0.5291, 0.2944], ["C", "1a", 0.4756, 0.6962, 0.9707], ["C", "1a", 0.9678, 0.5643, 0.4821], ["C", "1a", 0.9653, 0.7361, 0.6498], ["C", "1a", 0.973, 0.4697, 0.2824], ["C", "1a", 0.9738, 0.6434, 0.943], ["C", "1a", 0.9749, 0.2662, 0.5845], ["C", "1a", 0.9742, 0.9427, 0.7435], ["N", "1a", 0.4619, 0.2551, 0.6399], ["N", "1a", 0.4573, 0.4491, 0.7449], ["N", "1a", 0.4646, 0.0594, 0.5238], ["N", "1a", 0.462, 0.761, 0.6265], ["N", "1a", 0.472, 0.5688, 0.431], ["N", "1a", 0.4761, 0.3589, 0.3247], ["N", "1a", 0.4703, 0.5547, 0.9408], ["N", "1a", 0.4761, 0.8694, 0.8352], ["N", "1a", 0.4802, 0.6804, 0.1344], ["N", "1a", 0.9608, 0.7134, 0.5027], ["N", "1a", 0.9693, 0.6107, 0.3061], ["N", "1a", 0.9676, 0.5971, 0.814], ["N", "1a", 0.9719, 0.4024, 0.6222], ["N", "1a", 0.967, 0.9109, 0.6048], ["N", "1a", 0.9742, 0.4929, 0.1113], ["N", "1a", 0.9791, 0.8074, 0.9188], ["N", "1a", 0.9787, 0.1037, 0.7323], ["N", "1a", 0.9748, 0.2956, 0.413], ["H", "1a", 0.4406, 0.328, 0.8585], ["H", "1a", 0.4613, 0.053, 0.409], ["H", "1a", 0.9455, 0.8279, 0.3841], ["H", "1a", 0.9762, 0.3797, 0.1014], ["Cl", "1a", 0.2447, 0.092, 0.1549], ["Cl", "1a", 0.7444, 0.0771, 0.1712]], "relaxed_in": "r²SCAN+rVV10", "starting_structure": "a calculated one from the Materials Project"}, "values": {"electron_mass_mₑ": 1.8, "electron_masses_by_direction_mₑ": {"at 20° from [1−11]": 1.5, "at 9° from [110]": 1.7, "at 19° from [10−1]": 2.4}, "electron_density_of_states_mass_mₑ": 3.4, "effective_density_of_conduction_states_at_300_K_per_cm3": 1.6e+20, "conduction_bottom_at": "near k = (0, 0.33, −0.33)", "distance_to_the_next_conduction_band_eV": 0.09, "hole_mass_mₑ": 5.8, "hole_masses_by_direction_mₑ": {"at 21° from [11−1]": 3.0, "at 6° from [1−11]": 6.7, "at 4° from [011]": 27}, "hole_density_of_states_mass_mₑ": 7.4, "effective_density_of_valence_states_at_300_K_per_cm3": 5e+20, "valence_top_at": "near k = (0.02, 0.17, −0.25)", "distance_to_the_next_valence_band_eV": 0.1}, "ground_state": {"method": "r²SCAN+rVV10", "program": "dft", "energy_above_hull_meV_per_atom": 42, "magnetic_order": "none"}, "run_times": {"this_property": ["r²SCAN+rVV10 single point with band energies, 6 runs (40 atoms, 36 k-points): from 8 s (bands at 2 k-points) to 1.8 min (bands at 320 k-points) on 16 vCPUs, summing to 6.0 min.", "BoltzTraP2, band interpolation and Boltzmann transport (40 atoms, 8 bands, 595 irreducible k-points): 6 s on 4 vCPUs (Intel Xeon).", "Together these used 96 vCPU-minutes."]}}